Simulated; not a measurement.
{"formula": "Y4RhSn8", "space_group": "Pmm2", "property": "Bader charges", "method": {"name": "r²SCAN, with Bader's analysis of the density", "program": "our DFT code", "known_error": "In our tests on over 100 crystals, our DFT code's and VASP's mean charges of an element differed by 0.01 e in the median, and by about 0.3 e at most, in perchlorates, where our DFT code's match a calculation with all the electrons."}, "notes": ["Sites are numbered by element in the order of the structure's list, and are given only where an element's atoms differ by 0.05 e or more.", "A Bader charge is not an oxidation state: in a salt it's usually smaller, and in an alloy it also counts how the atoms share the space.", "Our own script averages the atoms' charges, and gives any maximum of the density on a bond between two like atoms of a non-metal or metalloid to those atoms.", "Electrons between the atoms, as in an electride, count as an atom's unless the density has a maximum there.", "The values leave out spin–orbit coupling."], "values": {"mean_charges_e": {"Y": 1.59, "Rh": -1.24, "Sn": -0.64}, "charges_of_unlike_sites_e": {"Y1": 1.55, "Y2": 1.54, "Y3": 1.55, "Y4": 1.72, "Sn1": -0.56, "Sn2": -0.88, "Sn3": -0.94, "Sn4": -0.22, "Sn5": -0.82, "Sn6": -0.18, "Sn7": -0.94, "Sn8": -0.57}, "mean_basin_volumes_Å3": {"Y": 17.4, "Rh": 22.9, "Sn": 29.8}}, "structure": {"cell": {"a": 4.381, "b": 4.431, "c": 17.034}, "sites": [["Y", "1a", 0, 0, 0], ["Y", "1b", 0, 0.5, 0.4884], ["Y", "1c", 0.5, 0, 0.1983], ["Y", "1d", 0.5, 0.5, 0.7033], ["Rh", "1a", 0, 0, 0.7832], ["Sn", "1a", 0, 0, 0.3442], ["Sn", "1a", 0, 0, 0.6342], ["Sn", "1b", 0, 0.5, 0.1609], ["Sn", "1b", 0, 0.5, 0.8632], ["Sn", "1c", 0.5, 0, 0.5213], ["Sn", "1c", 0.5, 0, 0.8648], ["Sn", "1d", 0.5, 0.5, 0.0423], ["Sn", "1d", 0.5, 0.5, 0.3411]], "relaxed_in": "r²SCAN", "starting_structure": "a calculated one from the Alexandria database"}, "ground_state": {"method": "r²SCAN", "program": "our DFT code", "energy_above_hull_meV_per_atom": 34, "magnetic_order": "none"}, "run_times": {"this_property": ["Our DFT code, r²SCAN single point with Bader charges (13 atoms, 256 k-points): 31 s on 16 vCPUs (AMD EPYC)."]}}